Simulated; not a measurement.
{"material": "amorphous Ni₅₀B₃₃Mo₁₇", "nominal_atomic_percent": {"B": 33.0, "Mo": 17.0, "Ni": 50.0}, "how_its_cells_were_made": "The learned potential PET-MAD-S 1.6 cooled 6 melts of about 100 atoms (starting temperature 3000 to 3500 K) at 81 to 96 K/ps, with its pressure corrected to DFT's, to 45% of their starting temperature, and then to 300 K in a few ps. VASP, in r²SCAN at one k-point, without spin, then relaxed each glass's atoms and volume at 0 K. So fast a quench leaves more disorder than a real glass has, and the composition may really crystallise or unmix.", "cell": "Number 6 of 6. One cell's values scatter about the glass's.", "atoms_in_the_cell": {"B": 34, "Mo": 17, "Ni": 51}, "structure": {"method": "A learned potential's quench, relaxed in r²SCAN by VASP.", "cubic_cell_side_angstrom": 10.017, "positions_angstrom": {"B": [[5.71, 0.34, 3.27], [1.75, 1.4, 4.38], [6.41, 4.42, 2.19], [2.38, 6.45, 9.37], [9.69, 7.73, 0.32], [2.39, 8.94, 6.66], [3.65, 2.86, 0.12], [8.82, 6.46, 3.82], [0.54, 8.79, 6.33], [1.05, 8.44, 2.84], [0.63, 0.43, 9.38], [3.03, 5.99, 5.13], [5.08, 7.42, 8.88], [8.7, 9.43, 3.87], [9.34, 1.34, 6.83], [4.02, 1.54, 8.26], [5.37, 4.26, 7.93], [3.89, 7.52, 2.05], [6.22, 4.58, 6.26], [5.11, 4.01, 3.36], [2.31, 9.85, 0.04], [3.84, 2.92, 3.07], [6.88, 2.91, 5.81], [8.23, 4.92, 9.26], [8.71, 7.81, 8.79], [5.71, 8.14, 5.02], [7.63, 8.02, 7.38], [7.01, 8.01, 1.5], [8.03, 4.85, 1.23], [8.04, 4.72, 6.25], [0.76, 3.46, 1.72], [6.18, 0.58, 0.06], [3.42, 6.1, 0.97], [0.97, 3.5, 8.52]], "Mo": [[9.9, 5.41, 2.23], [2.36, 1.99, 1.86], [7.81, 0.42, 1.86], [7.26, 6.6, 5.41], [5.66, 2.07, 1.85], [3.26, 3.78, 5.17], [0.25, 2.89, 3.72], [7.67, 1.36, 4.15], [5.01, 6.15, 3.84], [2.36, 4.72, 2.98], [6.79, 6.07, 8.07], [1.27, 2.72, 6.37], [1.13, 8.24, 8.68], [0.04, 5.16, 5.12], [3.35, 1.08, 6.13], [1.86, 5.28, 7.37], [2.06, 4.43, 0.2]], "Ni": [[9.65, 1.98, 8.56], [8.84, 2.95, 5.76], [9.92, 7.97, 4.52], [0.69, 9.29, 1.01], [9.94, 0.48, 5.27], [9.03, 9.45, 7.47], [5.69, 8.26, 7.07], [7.3, 3.51, 7.88], [6.48, 4.45, 0.14], [3.31, 9.7, 8.26], [2.03, 9.38, 4.61], [5.55, 0.11, 5.32], [6.67, 8.52, 9.42], [9.91, 1.63, 0.98], [5.39, 2.6, 9.25], [8.81, 9.68, 9.78], [5.45, 9.28, 1.47], [0.14, 5.99, 9.38], [4.45, 8.71, 3.54], [7.7, 9.08, 5.61], [3.82, 7.89, 5.57], [5.68, 0.4, 8.16], [0.29, 0.29, 3.0], [4.39, 4.35, 1.47], [3.71, 0.92, 3.62], [1.63, 7.18, 5.98], [4.54, 5.6, 6.54], [7.4, 1.25, 6.87], [9.52, 3.77, 0.13], [6.88, 8.6, 3.42], [1.57, 7.01, 1.24], [3.38, 7.37, 7.79], [9.43, 7.01, 7.01], [7.3, 6.2, 2.63], [8.0, 6.69, 0.36], [3.43, 3.46, 8.0], [4.31, 5.52, 9.09], [5.39, 2.36, 4.46], [3.53, 8.09, 0.08], [7.63, 1.93, 9.85], [2.06, 1.85, 9.15], [9.45, 4.5, 7.69], [8.1, 3.09, 2.12], [1.17, 0.42, 7.37], [2.43, 7.18, 3.52], [4.07, 0.82, 0.2], [5.46, 6.77, 0.93], [5.28, 2.53, 6.81], [2.74, 9.34, 2.04], [7.07, 4.19, 4.21], [9.0, 8.02, 2.26]]}}, "density": {"method": "The volume that VASP's r²SCAN gave after the learned potential's quench.", "known_error": "Against 31 measured amorphous metals it was 3% high on average, and its root-mean-square error in a change was 9%.", "g_per_cm3": 8.25}, "resistivity": {"method": "Calculated by the Kubo–Greenwood formula, in r²SCAN without spin, by our plane-wave PAW DFT code, at 500 eV on a shifted 3×3×3 mesh. The formula's delta function is broadened to a half-width of 0.1 eV at 1/e of its height. The conductivity is averaged over the axes. The structure is VASP's relaxed one, with no thermal motion, so the temperature enters only by the Fermi function. Spin–orbit coupling, localisation beyond the cell, and a real sample's impurities, voids and surfaces are left out.", "known_error": "It narrowly missed our bar on 93 measured amorphous metals with under 40% of Mn, Fe and Co. It was about 10% low on average, and the root-mean-square error of the logarithm was 26% (32% among films), against 53% for one constant. By a split made afterwards, the 71 that are based on transition metals give 21% against 28%, with 83% of clearly different pairs in the right order, where our bar is 85%. All ten that measure over 300 µΩ cm came out at 0.4 to 0.7 of that. Only one of the 93 held nitrogen, and none was a boride or phosphide of an early transition metal.", "at_300_k_microohm_cm": 168.0, "at_other_broadenings_microohm_cm": {"0.05 eV": 176.0, "0.2 eV": 158.0, "0.4 eV": 152.0}, "notes_on_the_results": {"cautions": ["Among the checked alloys that were calculated at 100 to 200 µΩ cm, one constant did as well as this method (22%), so a small difference from another such alloy may not be real."]}}, "density_of_states": {"method": "Our sums over the same levels, in r²SCAN without spin, by our plane-wave PAW DFT code, each broadened by exp(−x²/s²) with s = 0.15 eV, and counting both spins.", "known_error": "It wasn't checked against measurements. A measured Sommerfeld coefficient is larger than the bare one, by the electrons' coupling to vibrations and spins.", "at_the_fermi_level_per_ev_and_atom": 0.58}, "run_times": ["r²SCAN ground state and Kubo–Greenwood sums in our DFT code (102 atoms): 136 s on 16 vCPUs (AMD EPYC)."]}